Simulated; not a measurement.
{"formula": "Cr3Pd12Au", "space_group": "P4/mmm", "property": "orbital make-up of the electronic states", "method": {"name": "r²SCAN, with Löwdin's projections of the states", "program": "our DFT code", "known_error": "In our tests on 61 crystals, our DFT code and VASP agreed within 0.05 eV on a centre and 1 point on a share nine times in ten, but another choice of orbitals often changes a share by 10 to 60% of itself, and typically moves a centre by 0.1 eV, or by 0.3 for an early metal's d and 0.7 for a metal's p."}, "notes": ["Our DFT code projects the states on free atoms' orbitals, made orthogonal by Löwdin's method, and our own script averages over energy, so counts and shares are approximate.", "A shell's centre is the mean energy of the middle 80% of its filled states, over all its element's atoms, and its marks are the means around their 10% and 90% points. Its count includes its share of the bonds, so a formally empty shell has one too.", "Energies are from the Fermi level, and states are counted down to −12 eV, or −17 for Cr 3d. A shell may have gaps between its marks, so its centre is a mean and needn't be a level. Weight in a distant band can pull a mark far out, and the centre too.", "Densities of states are of both spins, and are converged to about 5%, except beside narrow peaks and in dips. Those at the Fermi level are averaged over about 0.1 eV, so beside a steep edge they take in its tail.", "The rest of the states lies in shells that aren't named, such as most elements' outer s, or in no orbital, as between the atoms. Most metals' empty p shells aren't projected on, so their neighbours' counts and shares take in part of that weight.", "These states are calculated without spin–orbit coupling, which would split Au 5d.", "The remaining notes are on the crystal's structure and ground state.", "r²SCAN puts the magnetic metals Cr, Fe and Co too low in energy beside many of their compounds, so one that has been made can seem unstable, most of all where that element is among its competing phases.", "r²SCAN can give a metal moments that are too large, or that the real one lacks, and can choose the wrong order."], "structure": {"cell": {"a": 3.907, "c": 15.655}, "sites": [["Cr", "1a", 0, 0, 0], ["Cr", "2g", 0, 0, 0.2481], ["Pd", "1c", 0.5, 0.5, 0], ["Pd", "1d", 0.5, 0.5, 0.5], ["Pd", "2h", 0.5, 0.5, 0.2463], ["Pd", "4i", 0, 0.5, 0.1238], ["Pd", "4i", 0, 0.5, 0.3692], ["Au", "1b", 0, 0, 0.5]], "relaxed_in": "r²SCAN", "starting_structure": "a calculated one from the Alexandria database"}, "values": {"filled_shells": {"Cr 3d": {"electrons_per_atom": 4.8, "centre_eV": -1.87, "lower_mark_eV": -4.3, "upper_mark_eV": -0.3}, "Pd 4d": {"electrons_per_atom": 9.3, "centre_eV": -2.69, "lower_mark_eV": -4.7, "upper_mark_eV": -0.7}, "Au 5d": {"electrons_per_atom": 9.7, "centre_eV": -4.07, "lower_mark_eV": -5.4, "upper_mark_eV": -1.3}}, "states_at_the_fermi_level_per_eV_per_atom": 1.36, "mean_states_per_eV_per_atom_in_ranges_from_the_fermi_level": {"−1.5 to 0 eV": 1.51, "−0.3 to 0 eV": 1.55, "0 to 0.3 eV": 0.87, "0 to 1.5 eV": 0.44}, "shares_at_the_fermi_level_percent": {"Pd 4d": 68, "Cr 3d": 24, "Au 5d": 2, "the rest": 7}, "states_at_the_fermi_level_per_eV_per_atom_of_its_element": {"Cr 3d": 1.73, "Pd 4d": 1.24, "Au 5d": 0.33}}, "ground_state": {"method": "r²SCAN", "program": "our DFT code", "energy_above_hull_meV_per_atom": 1, "magnetic_order": "antiferromagnetic"}, "notes_on_the_results": {"notes": ["Within 1.5 eV of the Fermi level the density of states, per eV and atom and averaged over about 0.1 eV, is highest (1.98) at the lower end of that range. Within 1.5 eV of the Fermi level it is lowest (0.23) at the upper end of that range."]}, "run_times": {"this_property": ["Our DFT code, r²SCAN single point with density of states (32 atoms, 7×7×7 k-mesh, 12×12×12 k-mesh for the density of states, spin-polarised): 17 min on 16 vCPUs (Intel Xeon)."]}}